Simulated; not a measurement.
{"formula": "BaCrPdAs2", "space_group": "I-4m2", "property": "magnetic moments under pressure", "method": {"name": "r²SCAN, from cells of slightly less and more volume with the shape and atoms relaxed, at 0 K", "program": "dft", "known_error": "In our tests of r²SCAN on three strongly magnetic metals, the net moment's fall with pressure was within 12% of the measured one in two of them, but three times too small in YFe₂, and in 29 crystals whose d ln m/d ln V was 1 or more, another meta-GGA found no magnetic order in half, and typically differed by a factor of two in the rest."}, "notes": ["The remaining notes are on the crystal's structure and ground state.", "r²SCAN can give a metal moments that are too large, or that the real one lacks, and can choose the wrong order."], "caution": "The crystal's structure or ground state is in some doubt; see the notes after the results.", "structure": {"cell": {"a": 4.174, "c": 12.932}, "sites": [["Ba", "2a", 0, 0, 0], ["Cr", "2c", 0, 0.5, 0.25], ["Pd", "2d", 0, 0.5, 0.75], ["As", "4e", 0, 0, 0.3582]], "relaxed_in": "r²SCAN", "starting_structure": "a calculated one, made by putting other elements into a structure from the Materials Project or the Crystallography Open Database and relaxing it with the learned potential PET-OMat"}, "values": {"log_moment_slope_with_log_volume": 0.68, "hydrostatic_bulk_modulus_GPa": 60.7}, "ground_state": {"method": "r²SCAN", "program": "dft", "energy_above_hull_meV_per_atom": 0, "magnetic_order": "antiferromagnetic"}, "notes_on_the_results": {"notes": ["With 2% less and more volume (steps of 0.02 in ln V), and the shape and atoms relaxed, in the same magnetic order, the pressure changes by +1.27 and −1.16 GPa, which is a bulk modulus of 60.7 GPa. Each 1% of volume changes a by 0.31% and c by 0.38%.", "The integral of the spin density's size, which is 0.88 μB per atom, changes by −1.40% when squeezed and by +1.33% when stretched, so d ln m/d ln V is 0.68.", "The remaining notes are on the crystal's structure and ground state.", "Against the structure on which the magnetic orders were first compared, the lowest one's relaxation strains the crystal by up to 2.7%."]}, "run_times": {"this_property": ["r²SCAN relaxation in a fixed cell, 5 runs (10 atoms, 392 k-points, spin-polarised): from 24 s to 42 s (both of those: 1 step) on 16 vCPUs, summing to 2.8 min."]}}